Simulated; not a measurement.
{"formula": "MoCl3", "space_group": "C2/m", "property": "magnetic ordering temperature, exchange couplings and magnons", "method": {"name": "r²SCAN+U+rVV10 (U = 2.7 eV on Mo) fit to collinear orders' energies, with a classical Monte Carlo", "program": "The DFT code and UppASD 6.0.2", "known_error": "On oxides and fluorides with a U it was mostly too low, and came within a quarter of the measured ordering temperature for 7 of 9 in our first test but only 1 of 11 in a second, where it gave 0.1 to 2 times the measured one, and it was far too high for a ferromagnetic iodide."}, "notes": ["These values belong to the calculated collinear order, which may well not be the real one, and another order would have others.", "The couplings are from the energies of collinear orders, with the relaxed crystal held. 22 runs were made, in cells of up to 32 atoms. The k-meshes have 16 to 60 points.", "The Curie–Weiss temperature is much rougher than an ordering temperature, and can have the wrong sign where couplings compete.", "A coupling's neighbours are the number of such pairs that an atom of its first site has, on average.", "With the same couplings, quantum spins S would have mean-field and Curie–Weiss temperatures (S + 1)/S times as large as these classical ones.", "With a U the couplings and magnons may still be too strong. Classical spins order too low, which can hide that in the temperature.", "The remaining notes are on the crystal's structure and ground state.", "r²SCAN+U+rVV10 can choose the wrong magnetic order, or give one to a crystal that really has none."], "caution": "Some of these results are doubtful; see the notes after them.", "values": {"neel_temperature_K": 46, "mean_field_temperature_K": 105, "curie_weiss_temperature_K": -103, "model_keeps_the_order": null, "magnon_bandwidth_meV": null, "mean_spins_with_what_they_induce_μB": {"Mo": 3.0}, "chief_couplings": [{"pair": "Mo–Mo", "distance_Å": 3.58, "neighbours": 1, "spins": "opposed", "J_meV": -9.8}, {"pair": "Mo–Mo", "distance_Å": 3.58, "neighbours": 2, "spins": "opposed", "J_meV": -8.0}, {"pair": "Mo–Mo", "distance_Å": 6.19, "neighbours": 4, "spins": "parallel", "J_meV": 0.08}, {"pair": "Mo–Mo", "distance_Å": 6.19, "neighbours": 2, "spins": "parallel", "J_meV": 0.07}, {"pair": "Mo–Mo", "distance_Å": 6.23, "neighbours": 2, "spins": "opposed", "J_meV": 0.06}, {"pair": "Mo–Mo", "distance_Å": 7.16, "neighbours": 1, "spins": "opposed", "J_meV": -0.27}, {"pair": "Mo–Mo", "distance_Å": 7.16, "neighbours": 2, "spins": "opposed", "J_meV": -0.24}, {"pair": "Mo–Mo", "distance_Å": 7.16, "neighbours": 2, "spins": "opposed", "J_meV": -0.15}, {"pair": "Mo–Mo", "distance_Å": 7.2, "neighbours": 2, "spins": "parallel", "J_meV": -0.14}]}, "structure": {"cell": {"a": 6.196, "b": 10.726, "c": 6.207, "beta": 109.05}, "sites": [["Mo", "4g", 0, 0.1664, 0], ["Cl", "4i", 0.2338, 0, 0.2421], ["Cl", "8j", 0.2503, 0.328, 0.2399]], "relaxed_in": "r²SCAN+U+rVV10 (U = 2.7 eV on Mo)", "starting_structure": "a calculated one from the Materials Project"}, "ground_state": {"method": "r²SCAN+U+rVV10", "program": "dft", "energy_above_hull_meV_per_atom": 0, "magnetic_order": "antiferromagnetic"}, "notes_on_the_results": {"notes": ["They are fitted to E = −Σ J e·e over pairs of unit vectors, so a positive J favours parallel spins. There are 10 couplings, out to 7.2 Å, which take in those of longer bonds. Of the couplings, 1 is too small to tell from none, and taken as none. The fit misses the energies by 0.06 meV per spin, where those energies span 27 meV per spin.", "All of one atom's couplings add up to: Mo +26.9 meV. In such a sum each counts as positive where it favours this order. In the model, parallel spins lie 27 meV per spin above this order, with the structure held.", "Cooled in UppASD, the model ends in another collinear order, 0.09 meV per spin below this order. That gain is 0.7% of the cooled state's energy. In that state the Mo–Mo pairs at 7.16 Å that are opposed in this order have a mean cosine of −0.20, and the Mo–Mo pairs at 7.20 Å that are parallel in this order have a mean cosine of −1.00. The gain is under twice what the fit misses its own energies by, so it doesn't show which state is really lower.", "In a classical Monte Carlo (UppASD) the cooled state orders at 46 K, against 105 K in mean field. That state isn't the collinear order that was calculated, but is nearly level with it and has no net moment either, so its temperatures are taken for the crystal's. In one direction its order has next to no stiffness, since its layers or chains are hardly coupled or since couplings cancel, and a lone layer or chain of such spins never quite orders. So the Monte Carlo's figure is only an estimate: the temperature at which the order spreads across the finite sample that was simulated, or across one of its layers. Whether and where the real crystal orders would depend on its anisotropy and on quantum fluctuations, which are left out.", "The remaining notes are on the crystal's structure and ground state.", "A U works against bonds between atoms of Mo or W, and favours moments in their place. In this crystal, atoms of Mo or W have moments, and their polyhedra share edges or faces. Not all such neighbours really bond. But if these do, their moments, their couplings and the gap may be false, and a form with shorter bonds may be more stable.", "The gap in r²SCAN+U+rVV10 may be too narrow, but a U on Mo or W can also open a gap in a crystal that is really a metal."]}, "run_times": {"this_property": ["r²SCAN+U+rVV10 single point, 2 runs (8 atoms, 60 k-points, spin-polarised): 8 to 10 s each on 4 vCPUs (AMD EPYC).", "r²SCAN+U+rVV10 single point, 20 runs (spin-polarised): from 5 s (16 atoms, 32 k-points) to 16 s (32 atoms, 16 k-points) on 16 vCPUs (AMD EPYC), summing to 3.3 min.", "UppASD, classical Heisenberg Monte Carlo temperature scan with the model's ground state (2 spins and 18 couplings per cell, supercells of some thousands of spins): 54 s on 16 vCPUs (AMD EPYC).", "Together these used 69 vCPU-minutes."]}}